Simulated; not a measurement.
{"formula": "NaBa3Tc2O9", "space_group": "P-3m1", "property": "band gap", "method": {"name": "HSE06, without phonons or spin–orbit coupling", "program": "dft", "known_error": "In our one test on a magnet of a 4d or 5d metal HSE06's gap was about 2 eV wider than the measured one, and in 44 magnetic insulators of 3d metals it missed by 0.7 eV on average."}, "notes": ["Whether the gap is direct is judged in the zone of the magnetic cell, which is twice as large as the crystal's primitive cell and folds its bands.", "An atomic sphere holds only a third to three quarters of a 4d or 5d ion's spin.", "The remaining notes are on the crystal's structure and ground state.", "Without a U, r²SCAN can turn an insulating oxide or halide with moments into a metal.", "r²SCAN can give a metal moments that are too large, or that the real one lacks, and can choose the wrong order."], "caution": "Some of these results are doubtful; see the notes after them.", "values": {"band_gap_eV": 0.58, "gap_type": "indirect", "least_direct_gap_eV": 0.7, "sizes_of_the_largest_moments_within_atomic_spheres_μB": {"Tc": 0.85, "O": 0.13}}, "structure": {"cell": {"a": 5.774, "c": 7.143}, "sites": [["Na", "1a", 0, 0, 0], ["Ba", "1b", 0, 0, 0.5], ["Ba", "2d", "1/3", "2/3", 0.1607], ["Tc", "2d", "1/3", "2/3", 0.6647], ["O", "3f", 0.5, 0, 0.5], ["O", "6i", 0.1795, 0.8205, 0.8098]], "relaxed_in": "r²SCAN", "starting_structure": "a calculated one from the Alexandria database"}, "ground_state": {"method": "r²SCAN", "program": "dft", "energy_above_hull_meV_per_atom": 0, "band_gap_eV": 0.0, "magnetic_order": "antiferromagnetic", "kind_of_order_is_decided_in_this_method": false}, "notes_on_the_results": {"notes": ["HSE06's state is the lower of two that were found with the d or f orbitals filled differently, by 17 meV per atom.", "HSE06 can hold up moments and open a false gap in a compound of a 4d or 5d metal that is really a metal, as many ruthenates and molybdates are.", "The structure was relaxed as a metal's, since r²SCAN leaves it no gap.", "The remaining notes are on the crystal's structure and ground state.", "The magnetic order is undecided, since the states that were compared may fill their orbitals differently.", "In its magnetic order, a distortion strains the crystal by up to 0.6% and shifts atoms by up to 0.01 Å, which is averaged out in the structure that is given."]}, "run_times": {"this_property": ["HSE06 single point with band energies, 5 runs (30 atoms, 48 k-points, spin-polarised): from 2.1 min to 9.1 min (both of those: bands at 9 k-points) on 32 vCPUs (Intel Xeon), summing to 30 min.", "PBEsol+U single point, 3 runs (30 atoms, 8 k-points, spin-polarised): 9 to 18 s each on 4 vCPUs (Intel Xeon), summing to 44 s.", "PBEsol+U search for the lowest filling of the orbitals (30 atoms, 8 k-points, spin-polarised, light settings): 11 min on 4 vCPUs (Intel Xeon).", "PBEsol+U single point (30 atoms, 8 k-points, spin-polarised): 49 s on 4 vCPUs (Intel Xeon).", "Together these used 17 vCPU-hours."]}}